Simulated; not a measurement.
{"formula": "SrC18", "space_group": "P-62m", "property": "surface energy and work function", "of": {"face": "(0 0 0 1)", "termination": "half a plane of Sr, with 6 C at 2.52 Å beneath it as cut"}, "method": {"name": "r²SCAN+rVV10 on a slab", "program": "dft", "known_error": "In our r²SCAN tests, work functions were 0.2 eV too low on average and up to 0.7 (37 faces of 16 crystals), and five elements' mean surface energies within 21% of measurement; compounds' are untested."}, "notes": ["The surface stress is rough: in our test on one face of a metal, it went from 0.8 to 1.9 N/m with the mesh and the thickness.", "Layers, chains or molecules can stay where the learned potential left them, with forces under the limit, so the outer atoms' moves are unsure.", "The cut leaves half of one plane on each side, and a face that ends in a whole plane can have very different values.", "The cut breaks 38.0 Sr–C (2.89 Å) bonds per nm², for the two new faces together.", "The slab is bare and stoichiometric. A learned potential (PET-OMat) chose its cut and starting positions, from which r²SCAN+rVV10 relaxed it. A reconstruction may have been missed, and no other thickness was tried."], "caution": "Some of these results are doubtful; see the notes after them.", "values": {"surface_energy_J_per_m2": 0.67, "work_function_eV": 2.96, "tensile_surface_stress_averaged_over_directions_N_per_m": 1.2, "outer_atoms_move_out_from_slab_middle_A": {"Sr": -0.01}}, "structure": {"cell": {"a": 4.271, "c": 11.669}, "sites": [["Sr", "1a", 0, 0, 0], ["C", "1b", 0, 0, 0.5], ["C", "2d", "1/3", "2/3", 0.5], ["C", "3g", 0.3333, 0, 0.5], ["C", "6i", 0.333, 0, 0.2159], ["C", "6i", 0.667, 0, 0.2159]], "relaxed_in": "r²SCAN+rVV10", "starting_structure": "a guess, made by putting other elements into another crystal's structure, and relaxing or resizing it with learned potentials", "slab": {"atoms": 38, "thickness_A": 11.7, "surface_cell": {"a": 4.27, "b": 7.4, "gamma": 90.0}}}, "ground_state": {"method": "r²SCAN+rVV10", "program": "dft", "energy_above_hull_meV_per_atom": 5, "magnetic_order": "none"}, "notes_on_the_results": {"notes": ["The final run, on a finer mesh than the relaxation's, leaves forces of up to 0.08 eV/Å, so the moves are rough.", "Another cut of this face gives 0.22 J/m², as the mean of its two sides."]}, "run_times": {"this_property": ["The learned potential PET-OMat, first guess at the structure, which DFT may not use (19 atoms): 13 s on 4 vCPUs (AMD EPYC).", "The learned potential PET-OMat, screening and relaxations of candidate slabs, 2 runs: 4.5 min (at most 112 atoms, 5 faces) and 16 min (at most 200 atoms, 8 faces) on 16 vCPUs (AMD EPYC).", "r²SCAN+rVV10 relaxation in a fixed cell, 2 runs (cell with vacuum): 13 s (19 atoms, 81 k-points, 3 steps) and 66 s (38 atoms, 45 k-points, 6 steps) on 16 vCPUs (Intel Xeon).", "r²SCAN+rVV10 single point, 4 runs: from 12 s (19 atoms, 169 k-points, cell with vacuum) to 1.9 min (38 atoms, 624 k-points) on 16 vCPUs (Intel Xeon), summing to 3.6 min.", "Together these used 6.7 vCPU-hours.", "These runs were for 2 cuts of its faces together."]}}